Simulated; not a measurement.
{"formula": "LiAlSi2O6", "space_group": "C2/c", "property": "the elastic constants, and the bulk, shear and Young's moduli", "method": {"name": "small strains, starting from the crystal as relaxed in AM05", "program": "VASP 6.6.1", "run_in": "AM05", "as_run": ["VASP strained the relaxed crystal, in AM05."], "in_general": "The cell is strained slightly along each independent direction, its atoms are relaxed, and the elastic constants are read from the stresses, in the ground state's own method and magnetic order. The moduli are Hill's means for a dense polycrystal at 0 K. They say how a perfect crystal gives at first, and nothing of when it yields or breaks. Our DFT code, VASP or ABINIT gives the forces and stresses, and our own scripts fit the constants to them. Outside our DFT code they also relax the atoms, and they correct VASP's stress for its cutoff."}, "notes": ["VASP strained the relaxed crystal, in AM05."], "values": {"bulk_modulus_in_GPa": 134, "shear_modulus_in_GPa": 78, "Young's_modulus_in_GPa": 195}, "structure": {"cell": {"a": 9.568, "b": 8.419, "c": 5.242, "beta": 110.58}, "sites": [["Li", "4e", 0, 0.2275, 0.25], ["Al", "4e", 0, 0.5934, 0.25], ["Si", "8f", 0.2073, 0.0937, 0.7433], ["O", "8f", 0.1085, 0.417, 0.1412], ["O", "8f", 0.1353, 0.2673, 0.7032], ["O", "8f", 0.1449, 0.0187, 0.4348]], "relaxed_in": "AM05", "starting_structure": "a measured one from the Crystallography Open Database"}, "notes_on_the_results": {"notes": ["Elastic constants in GPa (atoms relaxed under strains of about 1%, x along a and y in the plane of a and b): C₁₁ = 207, C₁₂ = 89.1, C₁₃ = 98.1, C₂₂ = 209, C₂₃ = 82.6, C₃₃ = 259, C₄₄ = 93.9, C₅₅ = 95.5, C₆₆ = 77.1, C₁₅ = 29.9, C₂₅ = 2.5, C₃₅ = −14.1, C₄₆ = 2.4.", "A polycrystal, by Hill's mean: bulk modulus 134 GPa, shear modulus 77.6 GPa, Young's modulus 195 GPa, Poisson's ratio 0.26."]}, "run_times": {"this_calculation": ["The learned potential PET-OMat, finite-difference Hessian to precondition DFT's relaxation, 9 runs (20 atoms): 8 to 13 s each on 4 vCPUs (AMD EPYC), summing to 1.7 min.", "VASP, AM05 relaxation in a fixed cell for the elastic constants, 9 runs (20 atoms, 96 k-points): from 59 s (2 steps) to 2.3 min (3 steps) on 32 vCPUs, summing to 16 min.", "Together these used 8.6 vCPU-hours."]}}